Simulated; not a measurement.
{"material": "monolayer GaTe on Sn(101)", "family": "contacts to monolayer semiconductors", "design": {"channel": "GaTe", "contact": "Sn", "face": "(101)"}, "system": "monolayer GaTe on Sn(101)", "channel": "GaTe", "contact": "Sn", "contact_structure": "white tin", "contact_face": "(101)", "method": "One unstrained sheet on a slab of the contact, relaxed in r²SCAN+rVV10 by our DFT code, with 0.1 eV of Gaussian smearing, from a structure that the learned potential PET-MAD had chosen and relaxed. The free sheet's HSE06 band edges, with spin–orbit shifts from r²SCAN in VASP, are placed by the electrostatic potential at the sheet's innermost atoms. The values are the cells' weighted mean.", "check_against_measurements": {"summary": "Against published spectra of 18 monolayers on clean conductors (such as those of Bruix et al.), hole barriers were 0.20 eV off (root mean square, and 0.64 at worst), and the change from one channel to another 0.13 eV off, while three monolayer transistors' electron barriers (Xing et al. and Liu et al.) were 0.16 to 0.63 eV under the calculated ones. The change from one contact to another is much less sure: in those spectra it was 0.23 eV off, no better than predicting no change (0.20), and in devices, mostly of thicker flakes that were calculated as one sheet, it was 0.34 eV off against 0.42, a gain that rests on one laboratory's series, with only 5 of 14 large calculated changes measured at half their size or more. One more measured contact gave no result, as its relaxation didn't settle. A later comparison, with one spectrum each of MoSSe, WSSe, PtTe₂, phosphorene, arsenene and PbI₂ (such as that of Sakano et al.), was worse: their hole barriers were 0.38 eV off (0.73 for phosphorene), and a change of channel 0.41 eV, against 0.73 for predicting none. Beyond those, only the dichalcogenides of Mo and W, PtSe₂, InSe and GaSe were compared. The other properties, the metallic compounds and most of the other contacts weren't.", "properties": {"electron barrier": {"bar": "missed, with an error of 0.23 eV in a change of contact in spectra, against 0.20 for predicting no change, though it met the bar in devices and, over all the spectra, for a change of channel", "least_change_taken_as_resolved": "0.45 eV"}, "hole barrier": {"bar": "missed, with an error of 0.23 eV in a change of contact in spectra, against 0.20 for predicting no change, though it met the bar in devices and, over all the spectra, for a change of channel", "least_change_taken_as_resolved": "0.45 eV"}}, "failed": {"a barrier's change between two contacts, against spectra": "an error in a change of 0.23 eV, against a bar of 0.40 and 0.20 for predicting no change, though it beat that against devices"}}, "limits": "This is an ideal, clean and static contact to an undoped sheet, unlike a metal that is evaporated straight onto one. The free sheet's edges are moved rigidly, which leaves out the contact's screening of the gap and the mixing of their states. Barriers read from transistors can be far lower. Only pure Fe, Co and Ni have spin, and no charge density wave is looked for, though a contact's free top layer can relax into one. The sheet can shift one thin slab's work function by up to about 0.3 eV.", "definitions": "The electron barrier is the sheet's conduction edge less the Fermi level, and the hole barrier the Fermi level less its valence edge. The spacing is between the two facing planes of atoms. The work of separation parts the two without letting either relax.", "free_sheet": {"structure": "GaSe type", "lattice_A": [4.064, 4.064], "ionisation_energy_eV": 5.626, "electron_affinity_eV": 3.504}, "values": {"electron_barrier_eV": 0.602, "hole_barrier_eV": 1.52, "work_function_of_slab_underside_eV": 4.236, "vacuum_level_change_on_adding_sheet_eV": -0.12, "rigid_work_of_separation_J_per_m2": 0.306, "spacing_between_outer_planes_A": 3.317}, "cells": [{"contact_thickness": "8 planes", "contact_strains": [0.0342, -0.0236], "area_A2": 157.33, "weight": 0.5, "values": {"electron_barrier_eV": 0.673, "hole_barrier_eV": 1.45, "work_function_of_slab_underside_eV": 4.334, "vacuum_level_change_on_adding_sheet_eV": -0.149, "rigid_work_of_separation_J_per_m2": 0.304, "spacing_between_outer_planes_A": 3.319}, "largest_force_eV_per_A": 0.014, "structure_from_learned_potential": {"cell_A": [[-10.16, -3.519, 0.0], [4.064, -14.078, 0.0], [0.0, 0.0, 31.061]], "symbols": ["Ga", "Ga", "Te", "Te", "Ga", "Ga", "Te", "Te", "Ga", "Ga", "Te", "Te", "Ga", "Ga", "Te", "Te", "Ga", "Ga", "Te", "Te", "Ga", "Ga", "Te", "Te", "Ga", "Ga", "Te", "Te", "Ga", "Ga", "Te", "Te", "Ga", "Ga", "Te", "Te", "Ga", "Ga", "Te", "Te", "Ga", "Ga", "Te", "Te", "Sn", "Sn", "Sn", "Sn", "Sn", "Sn", "Sn", "Sn", "Sn", "Sn", "Sn", "Sn", "Sn", "Sn", "Sn", "Sn", "Sn", "Sn", "Sn", "Sn", "Sn", "Sn", "Sn", "Sn", "Sn", "Sn", "Sn", "Sn", "Sn", "Sn", "Sn", "Sn", "Sn", "Sn", "Sn", "Sn", "Sn", "Sn", "Sn", "Sn", "Sn", "Sn", "Sn", "Sn", "Sn", "Sn", "Sn", "Sn", "Sn", "Sn", "Sn", "Sn", "Sn", "Sn", "Sn", "Sn", "Sn", "Sn", "Sn", "Sn", "Sn", "Sn", "Sn", "Sn"], "positions_A": [[-12.633, -17.522, 22.778], [-12.631, -17.523, 20.352], [-12.626, -15.172, 24.04], [-12.633, -15.181, 19.062], [-14.66, -13.995, 22.78], [-14.639, -13.985, 20.355], [-14.661, -11.653, 24.053], [-14.676, -11.645, 19.075], [-16.702, -10.482, 22.797], [-16.71, -10.484, 20.373], [-16.696, -8.129, 24.053], [-16.698, -8.141, 19.083], [-8.582, -17.519, 22.761], [-8.593, -17.525, 20.332], [-8.576, -15.178, 24.04], [-8.559, -15.174, 19.054], [-10.6, -14.0, 22.758], [-10.601, -13.999, 20.329], [-10.6, -11.662, 24.044], [-10.609, -11.664, 19.03], [-12.63, -10.489, 22.771], [-12.626, -10.492, 20.344], [-12.636, -8.139, 24.034], [-12.634, -8.142, 19.07], [-14.669, -6.954, 22.773], [-14.663, -6.949, 20.346], [-14.665, -4.614, 24.052], [-14.679, -4.614, 19.037], [-6.537, -14.009, 22.784], [-6.531, -14.026, 20.36], [-6.543, -11.651, 24.028], [-6.532, -11.659, 19.116], [-8.582, -10.477, 22.766], [-8.604, -10.475, 20.337], [-8.573, -8.143, 24.061], [-8.556, -8.14, 19.045], [-10.595, -6.973, 22.774], [-10.592, -6.994, 20.346], [-10.611, -4.618, 24.028], [-10.602, -4.625, 19.094], [-8.569, -3.436, 22.785], [-8.566, -3.439, 20.36], [-8.567, -1.093, 24.059], [-8.565, -1.101, 19.065], [-6.788, -6.179, 15.698], [-3.487, -3.094, 15.691], [-0.182, -0.011, 15.733], [-6.549, -11.895, 15.685], [-3.224, -8.806, 15.718], [0.053, -5.707, 15.702], [-2.972, -14.543, 15.684], [0.296, -11.453, 15.636], [-2.578, -11.645, 15.17], [0.75, -8.545, 15.18], [-6.093, -9.01, 15.165], [-6.354, -3.292, 15.154], [1.027, -14.282, 15.166], [-5.847, -14.722, 15.16], [-2.811, -5.925, 15.149], [0.505, -2.824, 15.145], [-5.05, -6.058, 13.085], [-1.748, -2.979, 13.085], [-8.606, -3.419, 13.085], [-4.796, -11.777, 13.085], [-1.494, -8.698, 13.085], [-8.352, -9.138, 13.085], [-1.24, -14.417, 13.085], [2.062, -11.337, 13.085], [-0.978, -11.533, 12.502], [2.323, -8.453, 12.502], [-4.534, -8.893, 12.502], [-4.788, -3.174, 12.502], [2.577, -14.172, 12.502], [-4.28, -14.612, 12.502], [-1.232, -5.814, 12.502], [-8.09, -6.254, 12.502], [-3.497, -5.957, 10.199], [-0.195, -2.878, 10.199], [-7.052, -3.318, 10.199], [-3.243, -11.676, 10.199], [0.059, -8.597, 10.199], [-6.798, -9.037, 10.199], [0.313, -14.316, 10.199], [-6.544, -14.756, 10.199], [0.575, -11.432, 9.624], [-6.283, -11.872, 9.624], [-2.981, -8.792, 9.624], [-3.235, -3.073, 9.624], [-10.092, -3.513, 9.624], [-2.727, -14.511, 9.624], [0.321, -5.713, 9.624], [-6.537, -6.153, 9.624], [-1.943, -5.857, 7.536], [-8.801, -6.297, 7.536], [-5.499, -3.217, 7.536], [-1.689, -11.576, 7.536], [1.613, -8.496, 7.536], [-5.245, -8.936, 7.536], [1.867, -14.215, 7.536], [-4.991, -14.655, 7.536], [2.129, -11.331, 7.0], [-4.729, -11.771, 7.0], [-1.427, -8.692, 7.0], [-1.681, -2.972, 7.0], [-8.539, -3.412, 7.0], [-1.173, -14.41, 7.0], [-8.285, -9.131, 7.0], [-4.983, -6.052, 7.0]]}, "structure_after_dft": {"cell_A": [[-10.16, -3.519, 0.0], [4.064, -14.078, 0.0], [0.0, 0.0, 31.061]], "symbols": ["Ga", "Ga", "Te", "Te", "Ga", "Ga", "Te", "Te", "Ga", "Ga", "Te", "Te", "Ga", "Ga", "Te", "Te", "Ga", "Ga", "Te", "Te", "Ga", "Ga", "Te", "Te", "Ga", "Ga", "Te", "Te", "Ga", "Ga", "Te", "Te", "Ga", "Ga", "Te", "Te", "Ga", "Ga", "Te", "Te", "Ga", "Ga", "Te", "Te", "Sn", "Sn", "Sn", "Sn", "Sn", "Sn", "Sn", "Sn", "Sn", "Sn", "Sn", "Sn", "Sn", "Sn", "Sn", "Sn", "Sn", "Sn", "Sn", "Sn", "Sn", "Sn", "Sn", "Sn", "Sn", "Sn", "Sn", "Sn", "Sn", "Sn", "Sn", "Sn", "Sn", "Sn", "Sn", "Sn", "Sn", "Sn", "Sn", "Sn", "Sn", "Sn", "Sn", "Sn", "Sn", "Sn", "Sn", "Sn", "Sn", "Sn", "Sn", "Sn", "Sn", "Sn", "Sn", "Sn", "Sn", "Sn", "Sn", "Sn", "Sn", "Sn", "Sn", "Sn"], "positions_A": [[-12.637, -17.528, 22.77], [-12.629, -17.527, 20.341], [-12.628, -15.172, 24.015], [-12.642, -15.181, 19.065], [-14.665, -13.99, 22.775], [-14.64, -13.982, 20.349], [-14.664, -11.653, 24.044], [-14.676, -11.638, 19.083], [-16.71, -10.478, 22.802], [-16.713, -10.487, 20.374], [-16.698, -8.125, 24.049], [-16.705, -8.144, 19.094], [-8.583, -17.524, 22.75], [-8.594, -17.536, 20.318], [-8.579, -15.179, 24.013], [-8.56, -15.179, 19.052], [-10.601, -13.999, 22.741], [-10.603, -13.992, 20.306], [-10.601, -11.666, 24.025], [-10.617, -11.654, 19.019], [-12.633, -10.492, 22.768], [-12.627, -10.486, 20.337], [-12.638, -8.143, 24.022], [-12.636, -8.137, 19.07], [-14.67, -6.957, 22.769], [-14.664, -6.952, 20.337], [-14.667, -4.614, 24.034], [-14.682, -4.619, 19.03], [-6.539, -14.007, 22.775], [-6.526, -14.033, 20.348], [-6.545, -11.651, 24.012], [-6.532, -11.66, 19.123], [-8.582, -10.474, 22.761], [-8.61, -10.474, 20.326], [-8.578, -8.145, 24.057], [-8.557, -8.14, 19.043], [-10.596, -6.981, 22.77], [-10.591, -6.994, 20.338], [-10.621, -4.627, 24.017], [-10.602, -4.632, 19.089], [-8.577, -3.448, 22.789], [-8.574, -3.451, 20.363], [-8.574, -1.096, 24.041], [-8.563, -1.116, 19.078], [-6.75, -6.166, 15.731], [-3.405, -3.08, 15.778], [-0.126, 0.044, 15.746], [-6.525, -11.852, 15.695], [-3.105, -8.8, 15.864], [0.094, -5.687, 15.73], [-2.883, -14.523, 15.771], [0.343, -11.44, 15.675], [-2.51, -11.636, 15.153], [0.794, -8.534, 15.184], [-5.958, -8.98, 15.167], [-6.262, -3.279, 15.17], [1.097, -14.279, 15.172], [-5.743, -14.673, 15.165], [-2.758, -5.93, 15.156], [0.553, -2.798, 15.169], [-5.05, -6.058, 13.12], [-1.748, -2.979, 13.12], [-8.606, -3.419, 13.12], [-4.796, -11.777, 13.12], [-1.494, -8.698, 13.12], [-8.352, -9.138, 13.12], [-1.24, -14.417, 13.12], [2.062, -11.337, 13.12], [-0.978, -11.533, 12.46], [2.323, -8.453, 12.46], [-4.534, -8.893, 12.46], [-4.788, -3.174, 12.46], [2.577, -14.172, 12.46], [-4.28, -14.612, 12.46], [-1.232, -5.814, 12.46], [-8.09, -6.254, 12.46], [-3.497, -5.957, 10.288], [-0.195, -2.878, 10.288], [-7.052, -3.318, 10.288], [-3.243, -11.676, 10.288], [0.059, -8.597, 10.288], [-6.798, -9.037, 10.288], [0.313, -14.316, 10.288], [-6.544, -14.756, 10.288], [0.575, -11.432, 9.577], [-6.283, -11.872, 9.577], [-2.981, -8.792, 9.577], [-3.235, -3.073, 9.577], [-10.092, -3.513, 9.577], [-2.727, -14.511, 9.577], [0.321, -5.713, 9.577], [-6.537, -6.153, 9.577], [-1.943, -5.857, 7.546], [-8.801, -6.297, 7.546], [-5.499, -3.217, 7.546], [-1.689, -11.576, 7.546], [1.613, -8.496, 7.546], [-5.245, -8.936, 7.546], [1.867, -14.215, 7.546], [-4.991, -14.655, 7.546], [2.129, -11.331, 6.939], [-4.729, -11.771, 6.939], [-1.427, -8.692, 6.939], [-1.681, -2.972, 6.939], [-8.539, -3.412, 6.939], [-1.173, -14.41, 6.939], [-8.285, -9.131, 6.939], [-4.983, -6.052, 6.939]]}}, {"contact_thickness": "10 planes", "contact_strains": [0.0342, -0.0236], "area_A2": 157.33, "weight": 0.5, "values": {"electron_barrier_eV": 0.532, "hole_barrier_eV": 1.59, "work_function_of_slab_underside_eV": 4.138, "vacuum_level_change_on_adding_sheet_eV": -0.091, "rigid_work_of_separation_J_per_m2": 0.307, "spacing_between_outer_planes_A": 3.315}, "largest_force_eV_per_A": 0.017, "structure_from_learned_potential": {"cell_A": [[-10.16, -3.519, 0.0], [4.064, -14.078, 0.0], [0.0, 0.0, 33.844]], "symbols": ["Ga", "Ga", "Te", "Te", "Ga", "Ga", "Te", "Te", "Ga", "Ga", "Te", "Te", "Ga", "Ga", "Te", "Te", "Ga", "Ga", "Te", "Te", "Ga", "Ga", "Te", "Te", "Ga", "Ga", "Te", "Te", "Ga", "Ga", "Te", "Te", "Ga", "Ga", "Te", "Te", "Ga", "Ga", "Te", "Te", "Ga", "Ga", "Te", "Te", "Sn", "Sn", "Sn", "Sn", "Sn", "Sn", "Sn", "Sn", "Sn", "Sn", "Sn", "Sn", "Sn", "Sn", "Sn", "Sn", "Sn", "Sn", "Sn", "Sn", "Sn", "Sn", "Sn", "Sn", "Sn", "Sn", "Sn", "Sn", "Sn", "Sn", "Sn", "Sn", "Sn", "Sn", "Sn", "Sn", "Sn", "Sn", "Sn", "Sn", "Sn", "Sn", "Sn", "Sn", "Sn", "Sn", "Sn", "Sn", "Sn", "Sn", "Sn", "Sn", "Sn", "Sn", "Sn", "Sn", "Sn", "Sn", "Sn", "Sn", "Sn", "Sn", "Sn", "Sn", "Sn", "Sn", "Sn", "Sn", "Sn", "Sn", "Sn", "Sn", "Sn", "Sn", "Sn", "Sn", "Sn", "Sn", "Sn", "Sn"], "positions_A": [[-9.488, -21.984, 25.583], [-9.495, -21.992, 23.161], [-9.486, -19.626, 26.825], [-9.49, -19.644, 21.89], [-11.525, -18.457, 25.561], [-11.543, -18.458, 23.136], [-11.513, -16.117, 26.844], [-11.504, -16.123, 21.835], [-13.542, -14.952, 25.57], [-13.531, -14.983, 23.146], [-13.554, -12.593, 26.81], [-13.545, -12.6, 21.92], [-5.415, -21.99, 25.559], [-5.409, -21.99, 23.133], [-5.421, -19.639, 26.82], [-5.425, -19.651, 21.842], [-7.452, -18.455, 25.556], [-7.437, -18.446, 23.131], [-7.452, -16.114, 26.833], [-7.466, -16.109, 21.831], [-9.485, -14.939, 25.567], [-9.489, -14.94, 23.143], [-9.477, -12.592, 26.835], [-9.485, -12.6, 21.839], [-11.507, -11.417, 25.569], [-11.483, -11.411, 23.146], [-11.512, -9.074, 26.841], [-11.523, -9.072, 21.864], [-3.388, -18.471, 25.55], [-3.391, -18.484, 23.122], [-3.395, -16.123, 26.819], [-3.397, -16.131, 21.841], [-5.426, -14.947, 25.548], [-5.43, -14.958, 23.12], [-5.428, -12.599, 26.815], [-5.414, -12.597, 21.854], [-7.457, -11.416, 25.545], [-7.461, -11.411, 23.116], [-7.452, -9.082, 26.838], [-7.462, -9.08, 21.802], [-5.438, -7.899, 25.555], [-5.466, -7.899, 23.127], [-5.428, -5.562, 26.84], [-5.41, -5.565, 21.833], [-6.74, -6.144, 18.513], [-3.42, -3.083, 18.563], [-0.087, -0.0, 18.628], [-6.48, -11.912, 18.501], [-3.168, -8.812, 18.566], [0.161, -5.726, 18.595], [-2.895, -14.508, 18.636], [0.411, -11.471, 18.577], [-2.452, -11.632, 17.906], [0.811, -8.568, 17.929], [-6.02, -8.994, 17.953], [-6.278, -3.242, 17.916], [1.123, -14.285, 17.905], [-5.735, -14.735, 17.9], [-2.699, -5.922, 17.928], [0.553, -2.834, 17.923], [-5.05, -6.058, 15.944], [-1.748, -2.979, 15.944], [-8.606, -3.419, 15.944], [-4.796, -11.777, 15.944], [-1.494, -8.698, 15.944], [-8.352, -9.138, 15.944], [-1.24, -14.417, 15.944], [2.062, -11.337, 15.944], [-0.978, -11.533, 15.209], [2.323, -8.453, 15.209], [-4.534, -8.893, 15.209], [-4.788, -3.174, 15.209], [2.577, -14.172, 15.209], [-4.28, -14.612, 15.209], [-1.232, -5.814, 15.209], [-8.09, -6.254, 15.209], [-3.497, -5.957, 13.121], [-0.195, -2.878, 13.121], [-7.052, -3.318, 13.121], [-3.243, -11.676, 13.121], [0.059, -8.597, 13.121], [-6.798, -9.037, 13.121], [0.313, -14.316, 13.121], [-6.544, -14.756, 13.121], [0.575, -11.432, 12.423], [-6.283, -11.872, 12.423], [-2.981, -8.792, 12.423], [-3.235, -3.073, 12.423], [-10.092, -3.513, 12.423], [-2.727, -14.511, 12.423], [0.321, -5.713, 12.423], [-6.537, -6.153, 12.423], [-1.943, -5.857, 10.284], [-8.801, -6.297, 10.284], [-5.499, -3.217, 10.284], [-1.689, -11.576, 10.284], [1.613, -8.496, 10.284], [-5.245, -8.936, 10.284], [1.867, -14.215, 10.284], [-4.991, -14.655, 10.284], [2.129, -11.331, 9.624], [-4.729, -11.771, 9.624], [-1.427, -8.692, 9.624], [-1.681, -2.972, 9.624], [-8.539, -3.412, 9.624], [-1.173, -14.41, 9.624], [-8.285, -9.131, 9.624], [-4.983, -6.052, 9.624], [-0.39, -5.756, 7.581], [-7.247, -6.196, 7.581], [-3.945, -3.116, 7.581], [-0.136, -11.475, 7.581], [-6.993, -11.915, 7.581], [-3.691, -8.835, 7.581], [3.42, -14.114, 7.581], [-3.437, -14.554, 7.581], [-6.477, -14.75, 7.0], [-3.176, -11.67, 7.0], [0.126, -8.591, 7.0], [-0.128, -2.872, 7.0], [-6.985, -3.312, 7.0], [0.38, -14.31, 7.0], [-6.731, -9.031, 7.0], [-3.43, -5.951, 7.0]]}, "structure_after_dft": {"cell_A": [[-10.16, -3.519, 0.0], [4.064, -14.078, 0.0], [0.0, 0.0, 33.844]], "symbols": ["Ga", "Ga", "Te", "Te", "Ga", "Ga", "Te", "Te", "Ga", "Ga", "Te", "Te", "Ga", "Ga", "Te", "Te", "Ga", "Ga", "Te", "Te", "Ga", "Ga", "Te", "Te", "Ga", "Ga", "Te", "Te", "Ga", "Ga", "Te", "Te", "Ga", "Ga", "Te", "Te", "Ga", "Ga", "Te", "Te", "Ga", "Ga", "Te", "Te", "Sn", "Sn", "Sn", "Sn", "Sn", "Sn", "Sn", "Sn", "Sn", "Sn", "Sn", "Sn", "Sn", "Sn", "Sn", "Sn", "Sn", "Sn", "Sn", "Sn", "Sn", "Sn", "Sn", "Sn", "Sn", "Sn", "Sn", "Sn", "Sn", "Sn", "Sn", "Sn", "Sn", "Sn", "Sn", "Sn", "Sn", "Sn", "Sn", "Sn", "Sn", "Sn", "Sn", "Sn", "Sn", "Sn", "Sn", "Sn", "Sn", "Sn", "Sn", "Sn", "Sn", "Sn", "Sn", "Sn", "Sn", "Sn", "Sn", "Sn", "Sn", "Sn", "Sn", "Sn", "Sn", "Sn", "Sn", "Sn", "Sn", "Sn", "Sn", "Sn", "Sn", "Sn", "Sn", "Sn", "Sn", "Sn", "Sn", "Sn"], "positions_A": [[-9.504, -22.014, 25.493], [-9.508, -22.018, 23.065], [-9.496, -19.658, 26.731], [-9.503, -19.669, 21.804], [-11.533, -18.487, 25.477], [-11.558, -18.491, 23.048], [-11.535, -16.151, 26.76], [-11.523, -16.157, 21.755], [-13.555, -14.989, 25.478], [-13.544, -15.008, 23.049], [-13.575, -12.629, 26.711], [-13.557, -12.63, 21.831], [-5.436, -22.031, 25.489], [-5.432, -22.016, 23.062], [-5.431, -19.667, 26.718], [-5.441, -19.685, 21.769], [-7.464, -18.487, 25.466], [-7.456, -18.475, 23.035], [-7.468, -16.146, 26.734], [-7.488, -16.137, 21.744], [-9.511, -14.974, 25.487], [-9.508, -14.981, 23.058], [-9.49, -12.621, 26.737], [-9.506, -12.629, 21.783], [-11.527, -11.447, 25.491], [-11.51, -11.44, 23.066], [-11.538, -9.108, 26.758], [-11.537, -9.103, 21.795], [-3.398, -18.503, 25.448], [-3.401, -18.5, 23.013], [-3.412, -16.157, 26.711], [-3.41, -16.149, 21.749], [-5.444, -14.981, 25.451], [-5.447, -14.988, 23.018], [-5.439, -12.638, 26.717], [-5.426, -12.624, 21.764], [-7.464, -11.45, 25.459], [-7.465, -11.442, 23.026], [-7.459, -9.117, 26.744], [-7.485, -9.105, 21.737], [-5.451, -7.928, 25.462], [-5.472, -7.924, 23.028], [-5.445, -5.592, 26.74], [-5.422, -5.59, 21.739], [-6.828, -6.204, 18.391], [-3.618, -3.019, 18.335], [0.082, 0.001, 18.828], [-6.566, -11.955, 18.392], [-3.277, -8.762, 18.397], [0.08, -5.712, 18.45], [-2.997, -14.467, 18.406], [0.336, -11.487, 18.442], [-2.548, -11.588, 17.94], [0.715, -8.569, 17.946], [-6.136, -9.048, 17.974], [-6.516, -3.275, 18.032], [1.262, -14.26, 17.958], [-5.87, -14.791, 17.917], [-2.808, -5.854, 17.958], [0.446, -2.804, 17.92], [-5.05, -6.058, 15.927], [-1.748, -2.979, 15.927], [-8.606, -3.419, 15.927], [-4.796, -11.777, 15.927], [-1.494, -8.698, 15.927], [-8.352, -9.138, 15.927], [-1.24, -14.417, 15.927], [2.062, -11.337, 15.927], [-0.978, -11.533, 15.248], [2.323, -8.453, 15.248], [-4.534, -8.893, 15.248], [-4.788, -3.174, 15.248], [2.577, -14.172, 15.248], [-4.28, -14.612, 15.248], [-1.232, -5.814, 15.248], [-8.09, -6.254, 15.248], [-3.497, -5.957, 13.148], [-0.195, -2.878, 13.148], [-7.052, -3.318, 13.148], [-3.243, -11.676, 13.148], [0.059, -8.597, 13.148], [-6.798, -9.037, 13.148], [0.313, -14.316, 13.148], [-6.544, -14.756, 13.148], [0.575, -11.432, 12.496], [-6.283, -11.872, 12.496], [-2.981, -8.792, 12.496], [-3.235, -3.073, 12.496], [-10.092, -3.513, 12.496], [-2.727, -14.511, 12.496], [0.321, -5.713, 12.496], [-6.537, -6.153, 12.496], [-1.943, -5.857, 10.401], [-8.801, -6.297, 10.401], [-5.499, -3.217, 10.401], [-1.689, -11.576, 10.401], [1.613, -8.496, 10.401], [-5.245, -8.936, 10.401], [1.867, -14.215, 10.401], [-4.991, -14.655, 10.401], [2.129, -11.331, 9.7], [-4.729, -11.771, 9.7], [-1.427, -8.692, 9.7], [-1.681, -2.972, 9.7], [-8.539, -3.412, 9.7], [-1.173, -14.41, 9.7], [-8.285, -9.131, 9.7], [-4.983, -6.052, 9.7], [-0.39, -5.756, 7.696], [-7.247, -6.196, 7.696], [-3.945, -3.116, 7.696], [-0.136, -11.475, 7.696], [-6.993, -11.915, 7.696], [-3.691, -8.835, 7.696], [3.42, -14.114, 7.696], [-3.437, -14.554, 7.696], [-6.477, -14.75, 7.143], [-3.176, -11.67, 7.143], [0.126, -8.591, 7.143], [-0.128, -2.872, 7.143], [-6.985, -3.312, 7.143], [0.38, -14.31, 7.143], [-6.731, -9.031, 7.143], [-3.43, -5.951, 7.143]]}}], "notes_on_the_results": {"notes": ["in the second cell, the contact's top atoms have rearranged, by up to 0.46 Å over the learned potential's relaxation and DFT's, while the slab's underside was held flat, so the barriers and the step in the vacuum level include any change that this makes in the contact"]}, "run_times": ["starting structure from the learned potential PET-MAD, 2 runs (108 to 124 atoms): 24 to 32 s each on 16 vCPUs (AMD EPYC, Intel Xeon).", "r²SCAN+rVV10 relaxation in our DFT code, 2 runs (108 to 124 atoms): 1,014 to 4,877 s each on 60 vCPUs (AMD EPYC).", "r²SCAN+rVV10 single point in our DFT code, 2 runs (108 to 124 atoms): 188 to 195 s each on 60 vCPUs (AMD EPYC, Intel Xeon).", "r²SCAN+rVV10 single points on the whole and its two parts in our DFT code, 2 runs (108 to 124 atoms): 428 to 748 s each on 60 vCPUs (AMD EPYC, Intel Xeon)."]}